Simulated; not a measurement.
{"material": "amorphous SiO₂/largely crystalline HfO₂ with an oxide layer of 50% Mg and 50% Zr", "family": "dipole layers between amorphous silica and largely crystalline hafnia", "design": {"dopant": "Zr", "codopant": "Mg", "share": 50}, "added_cations_1e14_per_cm2": {"Mg": 3.63, "Zr": 3.63}, "method": "Learned potentials made this structure. NEP89 quenched the two films, and PET-MAD relaxed them, and then, with every mass set to 25 u, melted the middle of the stack at 5000 K, held it at 3200 K for 4.5 ps, cooled it to 1400 K in 9 ps and then to 100 K, and relaxed it. r²SCAN at 500 eV (PAW, Γ point, dipole correction) then relaxed it for up to 12 steps, towards 0.12 eV/Å. Atoms tagged 0 stayed where the potentials put them, and those tagged 2 moved as one body. The undoped stacks' and crystalline oxides' values were calculated beforehand in the DFT code, with the same PAW files. A threshold shift is the vacuum step of a blank, which is the same stack with a layer of HfO₂, less this stack's.", "check_against_measurements": "This method missed its check: for six elements, differences between mean shifts were 0.32 V off, where 0.25 was allowed and predicting no change gives 0.44. That supports a large change's direction, and not its size. The other quantities are unchecked. No measured shift was compared for Zr.", "limits": "There is no silicon channel, gate metal or fixed charge, and the layer was put at the interface by hand. The potentials have no explicit long-range electrostatics. PET-MAD's energies favour large dipoles more than r²SCAN's do, so it probably exaggerates differences between layers. The slab's free faces can set its gap. The melt's height is fixed by an assumed volume for each oxide, which the added thickness mostly repeats.", "note": "This is one small glass. Its step scatters from glass to glass by 0.6 to 1.2 V, depending on the layer, so only the mean of many is a prediction. A state's shares are as the DFT code divides it among the atoms, and another division would give other shares.", "zero_of_the_shifts": "The blank only adds HfO₂ to HfO₂, which should shift nothing, yet its vacuum step lies 0.26 ± 0.05 V from that of the stack with no layer, for an unknown cause. So the zero of these shifts is unsure by about that much, and those from the blank were mostly more negative than the measured ones. This layer's mean shift is negative from the blank and positive from the stack with no layer, so the calculation doesn't show which way it moves a threshold.", "threshold_shift_of_all_cells_V": {"mean": -0.186, "standard_error": 0.068, "cells": 127, "mean_from_the_stack_with_no_layer": 0.075}, "r2SCAN": {"vacuum_step_hafnia_less_silica_eV": -1.191, "slab_gap_eV": 2.982, "highest_filled_state_shares": {"O": 0.95, "Si": 0.01, "Hf": 0.02, "Mg": 0.01, "Zr": 0.01}, "lowest_empty_state_shares": {"O": 0.48, "Si": 0.5, "Hf": 0.0, "Mg": 0.02, "Zr": 0.0}, "threshold_shift_V": -0.667, "largest_force_left_eV_per_angstrom": 0.305, "dopants": {"Mg": {"effective_coordination_number": 4.22, "oxygen_bond_angstrom": 2.02, "share_of_its_oxygens_on_Si": 0.69, "share_of_its_oxygens_on_Hf": 0.31}, "Zr": {"effective_coordination_number": 5.53, "oxygen_bond_angstrom": 2.096, "share_of_its_oxygens_on_Si": 0.39, "share_of_its_oxygens_on_Hf": 0.7}}, "Si_O_Si_bridges": 40, "oxygens_on_one_Si": 15, "O_O_bonds": 0}, "structure_from_the_learned_potentials": {"cell_angstrom": [10.5, 10.5, 29.0], "elements": "O O Si O Si O O O O O Si Si O O O O O O O Si O O Si O O O O O Si O O O O Si O Si O Si O O Si O O O Si O O O Si O Si Si Si Si Si O O O O O O O O O Si Si Si Si O Si O Si Hf O O O Hf Hf O O O O O O Hf Hf O O O O O O O O O O O O O O O Hf Hf O O Hf Hf O O Hf Hf O O O Hf O O Hf Hf Hf O Hf O O O O O Hf O O Hf Hf O Hf O O O O Hf Hf O O Hf Hf Mg O O Mg Zr Zr Mg O O Zr O Zr O O O Mg O O O O", "tags": "00010011011110000011101100110101000001010110010010111111110011111000000011221221212122212111122122222211211112222122112211212112221121111212111211111111111111111111", "positions_angstrom": [[3.497, 2.172, 6.467], [4.709, 10.22, 8.794], [0.591, 2.062, 8.829], [7.382, 2.523, 9.295], [2.102, 1.363, 6.477], [1.678, 7.81, 5.369], [0.579, 2.281, 10.421], [1.691, 4.448, 12.274], [9.574, 1.588, 8.485], [8.807, 0.7, 10.747], [7.348, 4.051, 9.811], [7.769, 5.035, 14.359], [6.405, 3.965, 11.136], [1.025, 2.388, 5.812], [9.637, 4.157, 6.56], [4.038, 8.484, 6.021], [7.383, 0.137, 8.436], [5.687, 0.768, 6.627], [4.152, 6.416, 11.183], [5.538, 2.805, 11.829], [0.275, 6.076, 10.467], [10.448, 8.305, 9.102], [4.476, 1.044, 9.788], [8.772, 4.585, 10.209], [1.365, 6.654, 7.75], [8.922, 6.267, 8.181], [8.422, 5.726, 13.005], [2.378, 7.877, 10.042], [2.509, 8.99, 6.127], [8.447, 7.301, 10.794], [2.26, 10.498, 5.602], [3.039, 0.786, 10.516], [4.19, 7.248, 8.398], [8.236, 1.189, 9.304], [9.948, 6.637, 5.834], [6.011, 10.142, 7.768], [7.526, 5.428, 6.14], [3.835, 7.216, 9.925], [5.747, 3.474, 6.542], [2.936, 9.647, 12.585], [4.978, 2.168, 7.082], [9.302, 8.387, 13.099], [6.04, 2.44, 13.314], [4.911, 2.234, 8.725], [9.001, 5.64, 6.689], [7.675, 10.38, 14.262], [5.216, 6.1, 6.502], [1.629, 1.094, 8.026], [2.788, 3.406, 12.843], [0.963, 3.523, 8.189], [2.41, 8.671, 13.812], [9.598, 6.828, 9.628], [8.214, 8.882, 14.236], [2.29, 0.505, 11.972], [8.326, 7.252, 12.412], [3.318, 3.97, 14.329], [1.655, 7.242, 13.264], [2.409, 1.822, 12.927], [6.573, 4.87, 8.595], [2.074, 9.091, 7.68], [9.727, 2.501, 12.52], [5.489, 1.364, 11.018], [0.696, 0.194, 11.815], [8.77, 8.48, 15.727], [10.113, 1.372, 11.502], [6.244, 4.941, 6.988], [4.938, 7.596, 7.03], [1.471, 7.997, 8.675], [6.199, 8.6, 7.302], [1.042, 6.544, 6.151], [1.518, 5.007, 5.867], [0.704, 3.779, 6.587], [10.203, 9.145, 19.483], [6.865, 2.288, 18.744], [6.452, 6.591, 21.816], [9.952, 4.068, 21.626], [4.749, 3.939, 15.806], [8.202, 5.476, 22.108], [8.198, 9.355, 23.562], [8.226, 10.064, 19.804], [6.452, 4.066, 21.624], [0.672, 4.654, 14.862], [2.952, 6.59, 21.817], [10.03, 10.338, 17.74], [4.701, 5.476, 22.108], [1.2, 0.228, 22.094], [8.205, 6.916, 23.628], [8.247, 4.835, 19.903], [9.951, 1.347, 21.808], [1.504, 2.844, 19.277], [6.078, 4.842, 17.587], [8.544, 1.888, 16.337], [4.824, 5.39, 19.908], [4.699, 9.356, 23.565], [4.702, 6.915, 23.631], [1.149, 5.23, 19.986], [6.449, 9.319, 21.612], [4.7, 4.102, 23.577], [9.952, 6.593, 21.806], [4.699, 1.66, 23.622], [9.952, 9.322, 21.61], [6.452, 8.065, 23.198], [4.912, 6.519, 17.861], [4.635, 2.806, 19.74], [2.952, 9.316, 21.611], [6.401, 4.077, 19.487], [10.09, 3.924, 19.531], [10.231, 4.813, 17.725], [5.701, 2.084, 16.106], [1.2, 5.476, 22.106], [9.952, 8.063, 23.193], [1.202, 4.102, 23.578], [1.201, 1.659, 23.624], [1.13, 6.902, 16.272], [2.952, 8.065, 23.199], [2.951, 1.343, 21.806], [6.849, 7.354, 18.801], [4.867, 1.512, 18.196], [9.952, 2.809, 23.206], [6.451, 2.808, 23.204], [9.604, 7.583, 18.31], [1.086, 1.293, 18.07], [8.2, 4.102, 23.58], [1.256, 7.9, 20.053], [2.95, 4.066, 21.623], [6.144, 7.43, 16.393], [4.416, 8.203, 18.927], [4.7, 0.227, 22.092], [1.197, 6.915, 23.628], [6.451, 1.343, 21.81], [8.226, 0.944, 18.047], [3.073, 4.105, 19.394], [8.201, 1.66, 23.626], [2.825, 9.359, 19.416], [1.565, 8.792, 17.911], [3.763, 3.241, 17.446], [3.026, 0.557, 18.084], [1.2, 9.354, 23.564], [9.964, 3.694, 15.987], [8.201, 0.23, 22.093], [4.72, 0.033, 19.948], [6.383, 10.403, 17.879], [6.258, 9.161, 19.467], [2.951, 2.809, 23.202], [0.41, 8.87, 16.246], [8.479, 5.608, 15.736], [3.655, 7.854, 14.47], [10.251, 4.169, 11.43], [7.997, 7.056, 17.059], [1.093, 6.664, 18.33], [5.385, 7.049, 14.628], [7.057, 7.835, 13.493], [2.946, 5.833, 18.274], [7.224, 1.757, 14.754], [4.024, 5.828, 16.033], [2.15, 5.985, 14.882], [6.16, 5.118, 14.521], [0.768, 2.309, 16.467], [1.446, 9.462, 14.785], [1.837, 6.289, 11.592], [9.627, 2.097, 18.939], [4.055, 3.439, 11.84], [1.136, 0.094, 19.96], [8.327, 3.523, 14.499]]}, "structure_after_r2SCAN": {"cell_angstrom": [10.5, 10.5, 29.0], "elements": "O O Si O Si O O O O O Si Si O O O O O O O Si O O Si O O O O O Si O O O O Si O Si O Si O O Si O O O Si O O O Si O Si Si Si Si Si O O O O O O O O O Si Si Si Si O Si O Si Hf O O O Hf Hf O O O O O O Hf Hf O O O O O O O O O O O O O O O Hf Hf O O Hf Hf O O Hf Hf O O O Hf O O Hf Hf Hf O Hf O O O O O Hf O O Hf Hf O Hf O O O O Hf Hf O O Hf Hf Mg O O Mg Zr Zr Mg O O Zr O Zr O O O Mg O O O O", "tags": "00010011011110000011101100110101000001010110010010111111110011111000000011221221212122212111122122222211211112222122112211212112221121111212111211111111111111111111", "positions_angstrom": [[3.497, 2.172, 6.467], [4.709, 10.22, 8.794], [0.591, 2.062, 8.829], [7.363, 2.501, 9.296], [2.102, 1.363, 6.477], [1.678, 7.81, 5.369], [0.453, 2.285, 10.451], [1.719, 4.437, 12.008], [9.574, 1.588, 8.485], [8.814, 0.568, 10.684], [7.371, 4.043, 9.772], [8.261, 5.295, 14.154], [6.476, 3.995, 11.116], [1.025, 2.388, 5.812], [9.637, 4.157, 6.56], [4.038, 8.484, 6.021], [7.383, 0.137, 8.436], [5.687, 0.768, 6.627], [4.34, 6.537, 11.198], [5.573, 2.844, 11.771], [0.225, 6.128, 10.437], [10.448, 8.305, 9.102], [4.512, 1.06, 9.785], [8.824, 4.493, 10.125], [1.365, 6.654, 7.75], [8.922, 6.267, 8.181], [8.877, 5.899, 12.751], [2.382, 7.812, 10.033], [2.509, 8.99, 6.127], [8.416, 7.412, 10.612], [2.26, 10.498, 5.602], [3.032, 0.932, 10.421], [4.19, 7.248, 8.398], [8.236, 1.189, 9.304], [9.948, 6.637, 5.834], [6.011, 10.142, 7.768], [7.526, 5.428, 6.14], [3.898, 7.264, 9.941], [5.747, 3.474, 6.542], [3.185, 9.762, 12.357], [4.978, 2.168, 7.082], [9.598, 8.566, 12.792], [6.075, 2.669, 13.307], [4.911, 2.234, 8.725], [9.001, 5.64, 6.689], [7.96, 10.488, 13.96], [5.216, 6.1, 6.502], [1.629, 1.094, 8.026], [2.844, 3.472, 12.639], [0.963, 3.523, 8.189], [2.74, 8.807, 13.628], [9.596, 6.891, 9.556], [8.581, 9.027, 14.025], [2.364, 0.577, 11.889], [8.586, 7.413, 12.215], [3.55, 4.108, 14.005], [1.998, 7.367, 13.139], [2.417, 1.905, 12.837], [6.573, 4.87, 8.595], [2.074, 9.091, 7.68], [9.492, 2.144, 12.619], [5.541, 1.354, 11.028], [0.789, 0.167, 11.738], [9.216, 8.689, 15.475], [10.089, 1.221, 11.475], [6.244, 4.941, 6.988], [4.938, 7.596, 7.03], [1.471, 7.997, 8.675], [6.199, 8.6, 7.302], [1.042, 6.544, 6.151], [1.518, 5.007, 5.867], [0.704, 3.779, 6.587], [10.802, 9.453, 19.14], [7.494, 2.612, 18.334], [7.068, 6.89, 21.455], [10.568, 4.367, 21.265], [5.235, 3.98, 15.193], [8.818, 5.775, 21.747], [8.814, 9.654, 23.201], [8.824, 10.417, 19.448], [7.068, 4.366, 21.263], [1.091, 4.926, 14.594], [3.568, 6.89, 21.456], [10.611, 10.623, 17.385], [5.317, 5.776, 21.747], [1.816, 0.527, 21.733], [8.821, 7.215, 23.267], [8.882, 5.127, 19.59], [10.567, 1.647, 21.447], [2.106, 3.118, 18.875], [6.972, 5.368, 17.404], [9.108, 1.975, 15.848], [5.411, 5.666, 19.53], [5.315, 9.655, 23.205], [5.318, 7.214, 23.27], [1.763, 5.499, 19.643], [7.065, 9.618, 21.251], [5.316, 4.401, 23.216], [10.568, 6.892, 21.445], [5.316, 1.959, 23.262], [10.568, 9.621, 21.249], [7.068, 8.365, 22.838], [5.471, 6.755, 17.553], [5.259, 3.103, 19.338], [3.568, 9.616, 21.251], [7.041, 4.37, 19.144], [10.704, 4.185, 19.189], [10.789, 5.122, 17.424], [6.338, 2.358, 15.792], [1.817, 5.775, 21.746], [10.568, 8.363, 22.832], [1.818, 4.401, 23.218], [1.817, 1.959, 23.264], [1.653, 7.163, 16.028], [3.568, 8.364, 22.838], [3.567, 1.642, 21.446], [7.44, 7.709, 18.594], [5.5, 1.844, 17.751], [10.568, 3.108, 22.845], [7.067, 3.108, 22.843], [10.187, 7.884, 17.98], [1.698, 1.553, 17.665], [8.816, 4.401, 23.219], [1.842, 8.197, 19.742], [3.566, 4.366, 21.262], [6.645, 7.696, 16.138], [4.994, 8.49, 18.53], [5.316, 0.526, 21.731], [1.813, 7.214, 23.267], [7.067, 1.642, 21.449], [8.801, 1.211, 17.652], [3.676, 4.359, 19.014], [8.817, 1.959, 23.266], [3.439, 9.674, 19.052], [2.115, 9.098, 17.601], [4.405, 3.536, 17.031], [3.647, 0.847, 17.691], [1.816, 9.654, 23.204], [10.467, 3.944, 15.75], [8.817, 0.529, 21.732], [5.29, 0.32, 19.607], [6.97, 10.7, 17.508], [6.832, 9.506, 19.124], [3.567, 3.108, 22.841], [0.783, 9.083, 16.021], [8.989, 5.901, 15.462], [4.023, 8.036, 14.274], [10.318, 4.243, 11.278], [8.472, 7.227, 16.902], [1.658, 6.956, 18.059], [5.786, 7.226, 14.442], [7.4, 7.947, 13.327], [3.507, 6.077, 17.886], [7.9, 1.965, 14.236], [4.629, 5.924, 15.648], [2.674, 6.173, 14.736], [6.652, 5.296, 14.236], [1.349, 2.597, 16.088], [1.807, 9.679, 14.551], [1.778, 6.363, 11.547], [10.213, 2.44, 18.429], [4.077, 3.413, 11.594], [1.739, 0.411, 19.594], [8.858, 3.814, 14.254]]}, "run_times": ["melt and quench of 2 cells with the learned potential PET-MAD, 64 runs (164 atoms): 2,145 to 4,724 s each on 4 vCPUs (AMD EPYC, Intel Xeon).", "r²SCAN relaxation, 127 runs (164 atoms): 98 to 1,416 s each on 16 vCPUs (AMD EPYC, Intel Xeon).", "HSE06 single point, 4 runs (164 atoms): 370 to 740 s each on 16 vCPUs (AMD EPYC, Intel Xeon)."]}